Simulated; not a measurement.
{"formula": "CuMgRhO4", "space_group": "Imma", "property": "magnetic ground state among collinear orders", "method": {"name": "r²SCAN", "program": "dft", "known_error": "On oxides and halides that come out as metals without a U in our tests, it told rightly whether a magnet has a net moment or is an antiferromagnet in 25 of 44, and gave moments to 32 of 38 that have no magnetic order. Its competing phases and elements may have used any of our builds. Put on one zero, their energies agreed within 0.13 meV per atom in nine of ten, but about one magnetic run in fifty ended in another state."}, "notes": ["The moments are spins alone, and a site's is that within a sphere whose radius is about 0.4 of its atom's shortest bond.", "A label such as O1 counts that element's sites, in the structure's order.", "r²SCAN binds monovalent Cu in oxides too weakly against divalent Cu and the metal, by about 0.1 eV for each Cu atom in our test against measurement. So it makes Cu₂O unstable against CuO and Cu, though the real one is stable.", "Without a U, r²SCAN can turn an insulating oxide or halide with moments into a metal.", "r²SCAN can give a metal moments that are too large, or that the real one lacks, and can choose the wrong order."], "caution": "Some of these results are doubtful; see the notes after them.", "structure": {"cell": {"a": 5.895, "b": 6.03, "c": 8.42}, "sites": [["Cu", "4c", 0.25, 0.25, 0.25], ["Mg", "4e", 0, 0.25, 0.6293], ["Rh", "4a", 0, 0, 0], ["O", "8h", 0, 0.0232, 0.2401], ["O", "8i", 0.2291, 0.25, 1.0103]], "relaxed_in": "r²SCAN", "starting_structure": "a calculated one from the Alexandria database"}, "values": {"magnetic_order": "ferromagnetic", "kind_of_order_is_decided_in_this_method": false, "net_moment_μB_per_formula_unit": 2.0, "magnetisation_T": 0.31, "site_moments_μB": {"Cu": 0.95, "Rh": 0.18, "O1": 0.26, "O2": 0.14}, "spin_polarisation_at_fermi_level_percent": -100, "whole_band_gap_of_the_insulating_spin_eV": 1.95, "list_of_orders": [{"order": "parallel spins", "energy_meV_per_magnetic_atom": 0}, {"order": "spins opposed in none of the Cu–Cu pairs at 2.95 Å and all at 5.18 Å", "energy_meV_per_magnetic_atom": 6.7}, {"order": "spins opposed in all of the Cu–Cu pairs at 2.95 Å and none at 5.18 Å", "energy_meV_per_magnetic_atom": 34}, {"order": "spins opposed in all of the Cu–Cu pairs at 2.95 Å and all at 5.18 Å", "energy_meV_per_magnetic_atom": 40}]}, "ground_state": {"method": "r²SCAN", "program": "dft", "energy_above_hull_meV_per_atom": 64}, "notes_on_the_results": {"notes": ["By their coarse meshes of k-points, the list's energies can be several meV off.", "The polarisation is averaged over about 0.1 eV, and is negative since it favours the minority spin.", "The crystal's relaxation moved far from the starting structure.", "The magnetic order is undecided, since the lowest states are too close to rank with confidence. One of them has opposed spins and no net moment, and the values are for another.", "This is the lowest state found from 18 collinear starts. The list's distances and energies, per Cu, are from rougher runs with fewer k-points, on one structure close to the final one. With the two compared states relaxed and with the full k-points, the best other state lies 3.7 meV per Cu higher.", "It is a half-metal, with its gap in the majority spin."]}}